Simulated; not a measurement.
{"formula": "Pb5InBr11", "space_group": "C2/m", "property": "relaxed structure and formation energy", "method": {"name": "r²SCAN+rVV10", "program": "dft"}, "notes": ["The values with spin–orbit coupling rest on a further run, with no atom moved. All the others leave it out. In our tests on four compounds of Pb, formation energies lay 0.12 eV per atom below measured enthalpies on average without the coupling, and 0.03 below with it.", "The hull is built from a list of measured and predicted phases of these elements, in the same method. Most of those were relaxed by a learned potential and then loosely by DFT, which in a few left the potential's cell as it was.", "Without spin–orbit coupling, which lowers free atoms of Tl, Pb, Bi and Po, the cohesive energy is too high.", "A label such as Pb1 counts that element's sites, in the structure's order.", "The formation energy is relative to fcc Pb, fcc In and solid Br₂.", "Our list of phases has no other structure of this formula, so none was compared.", "Without spin–orbit coupling, the gap in r²SCAN+rVV10 of a halide of Tl or Pb is typically about 10% too narrow.", "With spin–orbit coupling a gap in r²SCAN+rVV10 is usually too narrow, so it needn't be nearer the real one than the gap without."], "caution": "Some of these results are doubtful; see the notes after them.", "structure": {"cell": {"a": 11.697, "b": 13.768, "c": 7.46, "beta": 109.94}, "sites": [["Pb", "2a", 0, 0, 0], ["Pb", "8j", 0.1874, 0.3244, 0.6973], ["In", "2b", 0, 0.5, 0], ["Br", "2d", 0, 0.5, 0.5], ["Br", "4i", 0.1763, 0, 0.3964], ["Br", "8j", 0.0816, 0.2745, 0.2786], ["Br", "8j", 0.1906, 0.124, -0.1034]], "relaxed_in": "r²SCAN+rVV10", "before_relaxation": {"source": "a calculated one from the Alexandria database", "space_group": "C2/m", "cell": {"a": 9.347, "b": 16.205, "c": 9.736, "beta": 104.51}, "sites": [["Pb", "2a", 0, 0, 0], ["Pb", "8j", 0.2125, 0.3546, 0.6513], ["In", "2b", 0, 0.5, 0], ["Br", "2d", 0, 0.5, 0.5], ["Br", "4i", 0.0672, 0, 0.3263], ["Br", "8j", 0.0963, 0.2953, 0.33], ["Br", "8j", 0.2439, 0.1293, 0.0394]]}}, "values": {"formation_energy_eV_per_atom": -0.94, "energy_above_hull_meV_per_atom": 82, "cohesive_energy_eV_per_atom": 2.97, "band_gap_eV": 2.38, "gap_is_direct": false, "least_direct_gap_eV": 2.45, "density_g_per_cm3": 5.97, "volume_Å3_per_atom": 33.21, "magnetic_order": "none", "formation_energy_with_spin_orbit_eV_per_atom": -0.856, "band_gap_with_spin_orbit_eV": 2.09, "least_direct_gap_with_spin_orbit_eV": 2.15, "dimensions_of_bonding": 3, "is_polar": false, "nearest_neighbours_Å": {"Pb–Br": 2.96, "In–Br": 3.68}, "neighbours": {"Pb1": "6 Br (2 at 2.97 and 4 at 3.11 Å) [PbBr₆ octahedron, angles 67 to 113°]", "Pb2": "7 Br at 2.96 to 3.28 Å [distorted PbBr₇ pentagonal bipyramid]", "In": "10 Br (4 at 3.68, 2 at 3.73 and 4 at 3.83 Å)", "Br1": "4 Pb at 3.26 Å and 2 In at 3.73 Å", "Br2": "3 Pb (1 at 2.97 and 2 at 3.10 Å)", "Br3": "3 Pb (1 at 2.98, 1 at 3.02 and 1 at 3.28 Å) and 1 In at 3.68 Å", "Br4": "3 Pb (1 at 2.96, 1 at 3.11 and 1 at 3.13 Å) and 1 In at 3.83 Å"}, "lowest_mixture_of_other_formulas": [{"formula": "PbBr2", "space_group": "Pnma", "share_of_atoms": 0.529, "formation_energy_eV_per_atom": -1.055, "structure_is_from": "the Materials Project"}, {"formula": "Pb2InBr5", "space_group": "P2_1/c", "share_of_atoms": 0.471, "formation_energy_eV_per_atom": -0.985, "structure_is_by_analogy": true}], "energy_above_that_mixture_meV_per_atom": 82}, "notes_on_the_results": {"notes": ["DFT reaches this structure both by itself and after a learned potential has taken the relaxation's first steps. No distortion of lower symmetry was looked for, except any that an order of spins or orbitals brings, so the crystal may be unstable against one.", "The crystal's relaxation moved far from the starting structure.", "Through its 6 Br, Pb1 shares edges with 4 Pb and 2 In, and corners with 4 Pb (Pb–Br–Pb 135°). Through its 7 Br, Pb2 shares faces with 1 Pb and 1 In, edges with 4 Pb and 2 In, and corners with 4 Pb. Through its 10 Br, In shares faces with 4 Pb, edges with 10 Pb, and corners with 2 In.", "No moments survive from a start with parallel spins.", "The band gap is indirect, from the zone-boundary point k = (0, 0, 0.5) to the zone-boundary point k = (1, 0, −0.5). The least direct gap lies at the zone-boundary point k = (1, 0, −0.5). Here k is in the reciprocal axes of the conventional cell."], "on_the_method": {"known_error": "On compounds with a large volume per atom in our tests, it missed measured formation enthalpies by 0.06 eV per atom and volumes by 1.7% on average. Its competing phases and elements may have used any of our builds. Put on one zero, their energies agreed within 0.13 meV per atom in nine of ten, but about one magnetic run in fifty ended in another state."}}, "run_times": {"relaxation_and_ground_state": ["The learned potential PET-MAD, first guess at the structure, which DFT may not use (17 atoms): 12 s on 4 vCPUs (AMD EPYC).", "r²SCAN+rVV10 single point, 2 runs (17 atoms, 18 k-points, spin-polarised): 4 to 5 s each on 16 vCPUs (AMD EPYC).", "r²SCAN+rVV10 single point (17 atoms, 12 k-points): 11 s on 4 vCPUs (Intel Xeon).", "r²SCAN+rVV10 relaxation, 5 runs (17 atoms): from 5 s (12 k-points, 6 steps) to 22 s (18 k-points, 12 steps) on 16 vCPUs, summing to 71 s.", "r²SCAN+rVV10 single point with band energies, 2 runs (17 atoms, 24 k-points): 10 s (bands at 20 k-points) and 25 s (bands at 65 k-points) on 16 vCPUs (Intel Xeon).", "r²SCAN+rVV10+SOC single point with band energies, 2 runs (17 atoms, 12 k-points): 19 s (with a search for the band edges over many further k-points) and 30 s (bands at 11 k-points) on 16 vCPUs (Intel Xeon).", "Together these used 45 vCPU-minutes."]}}